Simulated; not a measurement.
{"formula": "LaGaTeO6", "space_group": "P-31c", "property": "band gap", "method": {"name": "HSE06, without phonons or spin–orbit coupling, but for the values that name the coupling", "program": "dft"}, "notes": ["HSE06's band edges were sought on its k-mesh, at points where the ground state's bands lie at or near their edges, and where its own levels pointed to a narrower gap. So a place that symmetry doesn't fix is usually taken from those bands, and is only rough.", "The change that spin–orbit coupling makes to the gap is from HSE06 made self-consistent with it.", "Coordinates of k are in the reciprocal axes of the conventional cell."], "values": {"band_gap_eV": 5.28, "gap_type": "indirect", "valence_top_at": "near k = (0.16, 0.16, 0.28)", "conduction_bottom_at": "Γ", "least_direct_gap_eV": 5.35, "least_direct_gap_at": "Γ", "band_gap_with_spin_orbit_eV": 5.28, "least_direct_gap_with_spin_orbit_eV": 5.33}, "structure": {"cell": {"a": 5.154, "c": 10.475}, "sites": [["La", "2b", 0, 0, 0], ["Ga", "2c", "1/3", "2/3", 0.25], ["Te", "2d", "2/3", "1/3", 0.25], ["O", "12i", 0.0083, 0.3773, 0.646]], "relaxed_in": "r²SCAN", "starting_structure": "a calculated one from the Alexandria database"}, "ground_state": {"method": "r²SCAN", "program": "dft", "energy_above_hull_meV_per_atom": 0, "band_gap_eV": 4.17, "band_gap_with_spin_orbit_eV": 4.17, "magnetic_order": "none"}, "notes_on_the_results": {"on_the_method": {"known_error": "In our tests on crystals other than halides to which it gave 4 to 6 eV, HSE06 missed 14 measured band gaps by 0.4 eV on average, nearly always too narrow, and 28 edges of absorption by as much, either way."}}, "run_times": {"this_property": ["HSE06 single point with band energies (18 atoms, 32 k-points, bands at 1 k-point): 23 s on 16 vCPUs (AMD EPYC).", "HSE06+SOC single point with band energies (18 atoms, 32 k-points, bands at 1 k-point): 1.7 min on 32 vCPUs (AMD EPYC).", "Together these used 62 vCPU-minutes."]}}